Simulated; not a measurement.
{"material": "amorphous Mg₀.₇Al₀.₃O₁.₁₅ on 4H-SiC", "family": "amorphous insulators on GaN and silicon carbide", "design": {"channel": "4H-SiC", "host": "Mg", "guest": "Al", "share": 0.3, "nitrogen": 0}, "what": "one periodic stack of amorphous Mg₀.₇Al₀.₃O₁.₁₅ and 4H-SiC(0001), with two interfaces", "formula": "Al16Mg38C120H24O74Si120", "method": "Quenched from the melt with the learned potential PET-MAD, and partly relaxed in r²SCAN with the channel's inner planes held. The barriers use this stack's line-up, HSE06 edges for the channel, and dielectric-dependent PBE0 edges for the vibrating glass. The channel is two mirrored halves, whose backs are capped with hydrogen and face each other across a gap.", "check_against_measurements": {"summary": "Barriers for holes were compared with 18 photoemission values from three groups, mostly of simple oxides on GaN. A change of insulator within one group's values was 0.63 eV off, against 1.03 eV for predicting no change, but among the metal oxides alone it was hardly better than predicting no change. Barriers for electrons failed the same check (1.6 eV off, no better than no change), and oxynitrides, the interface's own dipole and the other properties are unchecked.", "properties": {"barrier for holes": {"bar": "missed, with an error in a change of 0.63 eV, where 0.5 was allowed and predicting no change gives 1.03", "least_change_taken_as_resolved": "0.65 eV"}}, "failed": {"barrier for electrons": "an error in a change of 1.63 eV, against a bar of 0.50 and 1.60 for predicting no change"}}, "known_limit": "Against 12 measured cases on GaN and SiC, ten of this method's conduction edges were within about 0.8 eV, as often high as low. MgO's was about 3 eV too low, and that of an oxide of Al and Ti 1.5 eV too high. So a change in the barrier for electrons between insulators was no better than predicting none.", "caveats": ["By our own rule, a cell is partly crystallised if its cations' strongest Bragg peak is over half a perfect crystal's. Glassy ones have 0.15 to 0.4 of it, and some lie between.", "The hybrid's gaps of these glasses can miss those of real films by about 2 eV either way. Silica's is 9.9 eV against a measured 8.9 (Afanas'ev and Stesmans, 2000), and MgO's barriers on GaN are 2.3 eV for holes and 0.1 for electrons, against a measured 1.2 and 2.8 (Supardan and colleagues, 2019)."], "why_null": "On GaN, this method put the conduction edge about 3 eV too low for MgO, and 1.5 eV too high for an oxide of Al and Ti, so it gives no barrier for electrons for insulators like those.", "quench_ps": 13.8, "partly_crystallised": false, "strongest_bragg_peak_of_the_cations": 0.339, "barriers_ev": {"electrons": null, "holes": 2.635}, "r2scan_gap_at_one_k_point_ev": 3.126, "largest_force_left_ev_angstrom": 0.119, "structure_from_learned_potential": {"lattice_angstrom": [[9.228, 5.328, 0.0], [-9.228, 5.328, 0.0], [0.0, 0.0, 44.899]], "sites_fractional": [["Si", 0.0007, 0.4996, 0.6103], ["Si", 0.1663, 0.8336, 0.6103], ["Si", 0.9992, 0.001, 0.6102], ["Si", 0.1648, 0.3339, 0.6104], ["Si", 0.3327, 0.6685, 0.6105], ["Si", 0.3342, 0.1685, 0.6101], ["Si", 0.5001, 0.501, 0.6102], ["Si", 0.6669, 0.8358, 0.6106], ["Si", 0.5029, 0.004, 0.6107], ["Si", 0.6654, 0.3321, 0.6106], ["Si", 0.8332, 0.6697, 0.6105], ["Si", 0.8338, 0.1696, 0.6106], ["C", 0.166, 0.6668, 0.5964], ["C", 0.3344, 0.0012, 0.5967], ["C", 0.1667, 0.1677, 0.5966], ["C", 0.3328, 0.5009, 0.5968], ["C", 0.5001, 0.8354, 0.5969], ["C", 0.5009, 0.3346, 0.5964], ["C", 0.6665, 0.6687, 0.5966], ["C", 0.8331, 0.0022, 0.5967], ["C", 0.668, 0.1685, 0.5964], ["C", 0.8329, 0.5009, 0.5974], ["C", 0.9999, 0.8347, 0.5964], ["C", 0.9995, 0.3338, 0.5962], ["Si", 0.1664, 0.6666, 0.5543], ["Si", 0.3335, 0.0001, 0.5544], ["Si", 0.1666, 0.1668, 0.5543], ["Si", 0.3331, 0.5, 0.5544], ["Si", 0.4998, 0.8335, 0.5545], ["Si", 0.5003, 0.3335, 0.5543], ["Si", 0.6665, 0.667, 0.5543], ["Si", 0.8331, 0.0004, 0.5543], ["Si", 0.6668, 0.1667, 0.5542], ["Si", 0.8331, 0.4999, 0.5546], ["Si", 0.9998, 0.8334, 0.5543], ["Si", 0.9998, 0.3332, 0.5541], ["C", 0.1667, 0.5, 0.5404], ["C", 0.3333, 0.8333, 0.5404], ["C", 0.1667, 1.0, 0.5404], ["C", 0.3333, 0.3333, 0.5404], ["C", 0.5, 0.6667, 0.5404], ["C", 0.5, 0.1667, 0.5404], ["C", 0.6667, 0.5, 0.5404], ["C", 0.8333, 0.8333, 0.5404], ["C", 0.6667, 1.0, 0.5404], ["C", 0.8333, 0.3333, 0.5404], ["C", 0.0, 0.6667, 0.5404], ["C", 0.0, 0.1667, 0.5404], ["Si", 0.1667, 0.5, 0.4982], ["Si", 0.3333, 0.8333, 0.4982], ["Si", 0.1667, 1.0, 0.4982], ["Si", 0.3333, 0.3333, 0.4982], ["Si", 0.5, 0.6667, 0.4982], ["Si", 0.5, 0.1667, 0.4982], ["Si", 0.6667, 0.5, 0.4982], ["Si", 0.8333, 0.8333, 0.4982], ["Si", 0.6667, 1.0, 0.4982], ["Si", 0.8333, 0.3333, 0.4982], ["Si", 0.0, 0.6667, 0.4982], ["Si", 0.0, 0.1667, 0.4982], ["C", 0.1667, 0.6667, 0.4841], ["C", 0.3333, 0.0, 0.4841], ["C", 0.1667, 0.1667, 0.4841], ["C", 0.3333, 0.5, 0.4841], ["C", 0.5, 0.8333, 0.4841], ["C", 0.5, 0.3333, 0.4841], ["C", 0.6667, 0.6667, 0.4841], ["C", 0.8333, 0.0, 0.4841], ["C", 0.6667, 0.1667, 0.4841], ["C", 0.8333, 0.5, 0.4841], ["C", 0.0, 0.8333, 0.4841], ["C", 0.0, 0.3333, 0.4841], ["Si", 0.1667, 0.6667, 0.4421], ["Si", 0.3333, 0.0, 0.4421], ["Si", 0.1667, 0.1667, 0.4421], ["Si", 0.3333, 0.5, 0.4421], ["Si", 0.5, 0.8333, 0.4421], ["Si", 0.5, 0.3333, 0.4421], ["Si", 0.6667, 0.6667, 0.4421], ["Si", 0.8333, 0.0, 0.4421], ["Si", 0.6667, 0.1667, 0.4421], ["Si", 0.8333, 0.5, 0.4421], ["Si", 0.0, 0.8333, 0.4421], ["Si", 0.0, 0.3333, 0.4421], ["C", 1.0, 0.5, 0.4282], ["C", 0.1667, 0.8333, 0.4282], ["C", 0.0, 0.0, 0.4282], ["C", 0.1667, 0.3333, 0.4282], ["C", 0.3333, 0.6667, 0.4282], ["C", 0.3333, 0.1667, 0.4282], ["C", 0.5, 0.5, 0.4282], ["C", 0.6667, 0.8333, 0.4282], ["C", 0.5, 1.0, 0.4282], ["C", 0.6667, 0.3333, 0.4282], ["C", 0.8333, 0.6667, 0.4282], ["C", 0.8333, 0.1667, 0.4282], ["Si", 1.0, 0.5, 0.386], ["Si", 0.1667, 0.8333, 0.386], ["Si", 0.0, 0.0, 0.386], ["Si", 0.1667, 0.3333, 0.386], ["Si", 0.3333, 0.6667, 0.386], ["Si", 0.3333, 0.1667, 0.386], ["Si", 0.5, 0.5, 0.386], ["Si", 0.6667, 0.8333, 0.386], ["Si", 0.5, 1.0, 0.386], ["Si", 0.6667, 0.3333, 0.386], ["Si", 0.8333, 0.6667, 0.386], ["Si", 0.8333, 0.1667, 0.386], ["C", 0.1667, 0.6667, 0.372], ["C", 0.3333, 0.0, 0.372], ["C", 0.1667, 0.1667, 0.372], ["C", 0.3333, 0.5, 0.372], ["C", 0.5, 0.8333, 0.372], ["C", 0.5, 0.3333, 0.372], ["C", 0.6667, 0.6667, 0.372], ["C", 0.8333, 0.0, 0.372], ["C", 0.6667, 0.1667, 0.372], ["C", 0.8333, 0.5, 0.372], ["C", 0.0, 0.8333, 0.372], ["C", 0.0, 0.3333, 0.372], ["H", 0.1667, 0.6667, 0.3482], ["H", 0.3333, 0.0, 0.3482], ["H", 0.1667, 0.1667, 0.3482], ["H", 0.3333, 0.5, 0.3482], ["H", 0.5, 0.8333, 0.3482], ["H", 0.5, 0.3333, 0.3482], ["H", 0.6667, 0.6667, 0.3482], ["H", 0.8333, 0.0, 0.3482], ["H", 0.6667, 0.1667, 0.3482], ["H", 0.8333, 0.5, 0.3482], ["H", 0.0, 0.8333, 0.3482], ["H", 0.0, 0.3333, 0.3482], ["Si", 0.0046, 0.5076, 0.9992], ["Si", 0.1688, 0.8337, 0.0016], ["Si", 0.0015, 0.9967, 0.0003], ["Si", 0.1713, 0.3408, 0.0004], ["Si", 0.3351, 0.6739, 0.9998], ["Si", 0.3367, 0.1687, 0.0008], ["Si", 0.4988, 0.5014, 0.0001], ["Si", 0.6672, 0.8374, 0.9994], ["Si", 0.5035, 0.0048, 0.9995], ["Si", 0.6677, 0.3354, 0.0013], ["Si", 0.8313, 0.669, 0.0004], ["Si", 0.8391, 0.171, 0.9973], ["C", 0.1687, 0.6689, 0.0149], ["C", 0.336, 0.0023, 0.0141], ["C", 0.1678, 0.1679, 0.0131], ["C", 0.3355, 0.5062, 0.0144], ["C", 0.5021, 0.8387, 0.0137], ["C", 0.5007, 0.335, 0.0145], ["C", 0.6664, 0.6694, 0.0139], ["C", 0.837, 0.0038, 0.0124], ["C", 0.6716, 0.1691, 0.0135], ["C", 0.8345, 0.5031, 0.0134], ["C", 0.0001, 0.8325, 0.0148], ["C", 0.0015, 0.3374, 0.0129], ["Si", 0.1669, 0.6665, 0.0564], ["Si", 0.3342, 0.0004, 0.0563], ["Si", 0.1668, 0.1668, 0.056], ["Si", 0.3337, 0.5015, 0.0562], ["Si", 0.5002, 0.8342, 0.0559], ["Si", 0.5001, 0.3336, 0.0564], ["Si", 0.6665, 0.6672, 0.056], ["Si", 0.8339, 0.0012, 0.0555], ["Si", 0.668, 0.1668, 0.0559], ["Si", 0.8337, 0.5008, 0.056], ["Si", 0.9996, 0.8331, 0.0566], ["Si", 0.9998, 0.3339, 0.0555], ["C", 0.1667, 0.5, 0.07], ["C", 0.3333, 0.8333, 0.07], ["C", 0.1667, 1.0, 0.07], ["C", 0.3333, 0.3333, 0.07], ["C", 0.5, 0.6667, 0.07], ["C", 0.5, 0.1667, 0.07], ["C", 0.6667, 0.5, 0.07], ["C", 0.8333, 0.8333, 0.07], ["C", 0.6667, 1.0, 0.07], ["C", 0.8333, 0.3333, 0.07], ["C", 0.0, 0.6667, 0.07], ["C", 0.0, 0.1667, 0.07], ["Si", 0.1667, 0.5, 0.1122], ["Si", 0.3333, 0.8333, 0.1122], ["Si", 0.1667, 1.0, 0.1122], ["Si", 0.3333, 0.3333, 0.1122], ["Si", 0.5, 0.6667, 0.1122], ["Si", 0.5, 0.1667, 0.1122], ["Si", 0.6667, 0.5, 0.1122], ["Si", 0.8333, 0.8333, 0.1122], ["Si", 0.6667, 1.0, 0.1122], ["Si", 0.8333, 0.3333, 0.1122], ["Si", 0.0, 0.6667, 0.1122], ["Si", 0.0, 0.1667, 0.1122], ["C", 0.1667, 0.6667, 0.1262], ["C", 0.3333, 0.0, 0.1262], ["C", 0.1667, 0.1667, 0.1262], ["C", 0.3333, 0.5, 0.1262], ["C", 0.5, 0.8333, 0.1262], ["C", 0.5, 0.3333, 0.1262], ["C", 0.6667, 0.6667, 0.1262], ["C", 0.8333, 0.0, 0.1262], ["C", 0.6667, 0.1667, 0.1262], ["C", 0.8333, 0.5, 0.1262], ["C", 0.0, 0.8333, 0.1262], ["C", 0.0, 0.3333, 0.1262], ["Si", 0.1667, 0.6667, 0.1682], ["Si", 0.3333, 0.0, 0.1682], ["Si", 0.1667, 0.1667, 0.1682], ["Si", 0.3333, 0.5, 0.1682], ["Si", 0.5, 0.8333, 0.1682], ["Si", 0.5, 0.3333, 0.1682], ["Si", 0.6667, 0.6667, 0.1682], ["Si", 0.8333, 0.0, 0.1682], ["Si", 0.6667, 0.1667, 0.1682], ["Si", 0.8333, 0.5, 0.1682], ["Si", 0.0, 0.8333, 0.1682], ["Si", 0.0, 0.3333, 0.1682], ["C", 1.0, 0.5, 0.1821], ["C", 0.1667, 0.8333, 0.1821], ["C", 0.0, 0.0, 0.1821], ["C", 0.1667, 0.3333, 0.1821], ["C", 0.3333, 0.6667, 0.1821], ["C", 0.3333, 0.1667, 0.1821], ["C", 0.5, 0.5, 0.1821], ["C", 0.6667, 0.8333, 0.1821], ["C", 0.5, 1.0, 0.1821], ["C", 0.6667, 0.3333, 0.1821], ["C", 0.8333, 0.6667, 0.1821], ["C", 0.8333, 0.1667, 0.1821], ["Si", 1.0, 0.5, 0.2243], ["Si", 0.1667, 0.8333, 0.2243], ["Si", 0.0, 0.0, 0.2243], ["Si", 0.1667, 0.3333, 0.2243], ["Si", 0.3333, 0.6667, 0.2243], ["Si", 0.3333, 0.1667, 0.2243], ["Si", 0.5, 0.5, 0.2243], ["Si", 0.6667, 0.8333, 0.2243], ["Si", 0.5, 1.0, 0.2243], ["Si", 0.6667, 0.3333, 0.2243], ["Si", 0.8333, 0.6667, 0.2243], ["Si", 0.8333, 0.1667, 0.2243], ["C", 0.1667, 0.6667, 0.2384], ["C", 0.3333, 0.0, 0.2384], ["C", 0.1667, 0.1667, 0.2384], ["C", 0.3333, 0.5, 0.2384], ["C", 0.5, 0.8333, 0.2384], ["C", 0.5, 0.3333, 0.2384], ["C", 0.6667, 0.6667, 0.2384], ["C", 0.8333, 0.0, 0.2384], ["C", 0.6667, 0.1667, 0.2384], ["C", 0.8333, 0.5, 0.2384], ["C", 0.0, 0.8333, 0.2384], ["C", 0.0, 0.3333, 0.2384], ["H", 0.1667, 0.6667, 0.2622], ["H", 0.3333, 0.0, 0.2622], ["H", 0.1667, 0.1667, 0.2622], ["H", 0.3333, 0.5, 0.2622], ["H", 0.5, 0.8333, 0.2622], ["H", 0.5, 0.3333, 0.2622], ["H", 0.6667, 0.6667, 0.2622], ["H", 0.8333, 0.0, 0.2622], ["H", 0.6667, 0.1667, 0.2622], ["H", 0.8333, 0.5, 0.2622], ["H", 0.0, 0.8333, 0.2622], ["H", 0.0, 0.3333, 0.2622], ["Mg", 0.8534, 0.0166, 0.8603], ["O", 0.5818, 0.6712, 0.7521], ["O", 0.8297, 0.0284, 0.7532], ["Mg", 0.3704, 0.5921, 0.8853], ["O", 0.729, 0.735, 0.8078], ["O", 0.6418, 0.1497, 0.7535], ["O", 0.7477, 0.5453, 0.7675], ["O", 0.5124, 0.0154, 0.6476], ["O", 0.6461, 0.5462, 0.8608], ["Mg", 0.1636, 0.8321, 0.7216], ["O", 0.5006, 0.6581, 0.9176], ["O", 0.0241, 0.6532, 0.7556], ["Mg", 0.1648, 0.6627, 0.6743], ["Mg", 0.6474, 0.8498, 0.7271], ["Mg", 0.8509, 0.9307, 0.7909], ["Mg", 0.1014, 0.5246, 0.7669], ["O", 0.8955, 0.8538, 0.8577], ["O", 0.8322, 0.6733, 0.6473], ["O", 0.2016, 0.2254, 0.8032], ["Al", 0.207, 0.6615, 0.8323], ["Al", 0.9303, 0.6938, 0.7835], ["Mg", 0.3304, 0.9992, 0.6701], ["Mg", 0.3345, 0.5088, 0.6713], ["O", 0.9004, 0.6247, 0.8203], ["O", 0.8467, 0.1827, 0.96], ["O", 0.6595, 0.3245, 0.9644], ["Mg", 0.8278, 0.0083, 0.6711], ["O", 0.5274, 0.0364, 0.8519], ["O", 0.1654, 0.8318, 0.6466], ["O", 0.8338, 0.6861, 0.963], ["O", 0.3729, 0.7033, 0.8511], ["O", 0.6771, 0.2741, 0.8074], ["O", 1.0, 0.4918, 0.6472], ["Al", 0.1625, 0.2227, 0.8812], ["O", 0.0016, 0.1837, 0.696], ["O", 0.156, 0.3313, 0.6471], ["O", 0.6695, 0.8401, 0.6474], ["Mg", 0.1627, 0.6766, 0.9341], ["O", 0.2508, 0.4619, 0.7577], ["Mg", 0.6658, 0.6703, 0.6711], ["Mg", 0.6165, 0.0934, 0.8925], ["O", 0.0651, 0.183, 0.9151], ["O", 0.9949, 0.0017, 0.6469], ["O", 0.5053, 0.0196, 0.9625], ["O", 0.2057, 0.8085, 0.8524], ["O", 0.0003, 0.8812, 0.7799], ["Mg", 0.0317, 0.2659, 0.8164], ["Al", 0.4949, 0.0078, 0.7258], ["O", 0.7559, 0.0196, 0.8987], ["Mg", 0.0369, 0.4093, 0.8802], ["Al", 0.6632, 0.1729, 0.6768], ["O", 0.1391, 0.1527, 0.743], ["Al", 0.5025, 0.1745, 0.9469], ["O", 0.943, 0.3383, 0.7825], ["Mg", 0.5116, 0.8381, 0.936], ["O", 0.0275, 0.2266, 0.8592], ["O", 0.8283, 0.3282, 0.6915], ["Mg", 0.8337, 0.502, 0.6698], ["Mg", 0.3243, 0.1662, 0.722], ["O", 0.3402, 0.3425, 0.6974], ["O", 0.6397, 0.0071, 0.6978], ["O", 0.3359, 0.3877, 0.8774], ["Mg", 0.4067, 0.6696, 0.7686], ["Mg", 0.4893, 0.8304, 0.6733], ["O", 0.4949, 0.501, 0.9642], ["O", 0.0603, 0.4816, 0.8375], ["Al", 0.3856, 0.8678, 0.8664], ["O", 0.0155, 0.9821, 0.9631], ["Mg", 0.0752, 0.8661, 0.875], ["Al", 0.9633, 0.0495, 0.7255], ["Mg", 0.5048, 0.3384, 0.672], ["Al", 0.006, 0.8184, 0.9476], ["Mg", 0.6482, 0.6678, 0.9434], ["O", 0.355, 0.0533, 0.8051], ["O", 0.3338, 0.8492, 0.6976], ["O", 0.1706, 0.0051, 0.6949], ["O", 0.184, 0.0771, 0.8722], ["O", 0.5013, 0.1569, 0.698], ["O", 0.0057, 0.5202, 0.9629], ["Mg", 0.8725, 0.4269, 0.8165], ["Mg", 0.8495, 0.5763, 0.7263], ["O", 0.8345, 0.1759, 0.648], ["O", 0.3371, 0.1725, 0.6468], ["O", 0.5104, 0.6724, 0.6955], ["O", 0.3144, 0.9967, 0.7463], ["O", 0.4413, 0.3293, 0.755], ["Mg", 0.3592, 0.9034, 0.7799], ["Mg", 0.4602, 0.4525, 0.8397], ["O", 0.3309, 0.6702, 0.6472], ["O", 0.6627, 0.8387, 0.9633], ["O", 0.4796, 0.8636, 0.7512], ["O", 0.1926, 0.5395, 0.9078], ["Al", 0.6265, 0.6018, 0.7821], ["O", 0.1576, 0.8248, 0.9654], ["Mg", 0.1737, 0.3421, 0.7207], ["O", 0.6756, 0.5122, 0.6983], ["Al", 0.888, 0.1575, 0.921], ["O", 0.1866, 0.3448, 0.9645], ["O", 0.3452, 0.1689, 0.9631], ["O", 0.5458, 0.2228, 0.9101], ["Al", 0.5198, 0.158, 0.8268], ["O", 0.2554, 0.6916, 0.7936], ["O", 0.8662, 0.302, 0.9057], ["Al", 0.9891, 0.3374, 0.6744], ["Mg", 0.2634, 0.1269, 0.8335], ["Mg", 0.8394, 0.3689, 0.9431], ["O", 0.5007, 0.5005, 0.6468], ["Mg", 0.5244, 0.355, 0.8837], ["Al", 0.7895, 0.1549, 0.7754], ["Mg", 0.1686, 0.1699, 0.9483], ["O", 0.8489, 0.8882, 0.7039], ["O", 0.9994, 0.6784, 0.6956], ["O", 0.0401, 0.7706, 0.9135], ["Al", 0.3179, 0.3592, 0.7771], ["Mg", 0.6124, 0.3077, 0.7677], ["Mg", 0.3267, 0.5187, 0.9421], ["Mg", 0.5124, 0.5127, 0.7213], ["Al", 0.79, 0.6857, 0.841], ["O", 0.4314, 0.898, 0.9037], ["Mg", 0.0007, 0.8426, 0.6726], ["Mg", 0.1659, 0.1662, 0.6697], ["O", 0.4533, 0.5051, 0.7994], ["Mg", 0.1931, 0.0502, 0.7746], ["O", 0.6611, 0.3238, 0.6478], ["O", 0.8331, 0.0839, 0.8108], ["O", 0.3317, 0.6855, 0.9633], ["O", 0.1483, 0.4774, 0.6942], ["O", 0.4626, 0.2687, 0.8439]]}, "structure_after_r2scan": {"lattice_angstrom": [[9.228, 5.328, 0.0], [-9.228, 5.328, 0.0], [0.0, 0.0, 44.899]], "sites_fractional": [["Si", 0.9987, 0.4967, 0.6103], ["Si", 0.1642, 0.8304, 0.6103], ["Si", 0.9969, 0.9979, 0.6102], ["Si", 0.1624, 0.3307, 0.6104], ["Si", 0.3304, 0.6651, 0.6106], ["Si", 0.332, 0.1655, 0.6102], ["Si", 0.4978, 0.4977, 0.6103], ["Si", 0.6645, 0.8322, 0.6106], ["Si", 0.5006, 0.0008, 0.6107], ["Si", 0.6631, 0.3287, 0.6106], ["Si", 0.8313, 0.6665, 0.6104], ["Si", 0.8316, 0.1664, 0.6104], ["C", 0.1641, 0.664, 0.5964], ["C", 0.3323, 0.9984, 0.5968], ["C", 0.1647, 0.1649, 0.5967], ["C", 0.3307, 0.4979, 0.5969], ["C", 0.4978, 0.8323, 0.597], ["C", 0.4987, 0.3316, 0.5964], ["C", 0.6644, 0.6654, 0.5966], ["C", 0.8309, 0.9991, 0.5967], ["C", 0.6658, 0.1654, 0.5963], ["C", 0.8309, 0.4978, 0.5974], ["C", 0.9981, 0.8319, 0.5964], ["C", 0.9975, 0.3311, 0.5962], ["Si", 0.1663, 0.6663, 0.5545], ["Si", 0.3334, 0.9999, 0.5546], ["Si", 0.1665, 0.1666, 0.5545], ["Si", 0.3329, 0.4998, 0.5546], ["Si", 0.4997, 0.8334, 0.5547], ["Si", 0.5001, 0.3333, 0.5544], ["Si", 0.6664, 0.6668, 0.5545], ["Si", 0.833, 0.0002, 0.5545], ["Si", 0.6667, 0.1666, 0.5544], ["Si", 0.833, 0.4998, 0.5547], ["Si", 0.9998, 0.8333, 0.5544], ["Si", 0.9997, 0.333, 0.5543], ["C", 0.1667, 0.5, 0.5404], ["C", 0.3333, 0.8333, 0.5404], ["C", 0.1667, 1.0, 0.5404], ["C", 0.3333, 0.3333, 0.5404], ["C", 0.5, 0.6667, 0.5404], ["C", 0.5, 0.1667, 0.5404], ["C", 0.6667, 0.5, 0.5404], ["C", 0.8333, 0.8333, 0.5404], ["C", 0.6667, 1.0, 0.5404], ["C", 0.8333, 0.3333, 0.5404], ["C", 0.0, 0.6667, 0.5404], ["C", 0.0, 0.1667, 0.5404], ["Si", 0.1667, 0.5, 0.4982], ["Si", 0.3333, 0.8333, 0.4982], ["Si", 0.1667, 1.0, 0.4982], ["Si", 0.3333, 0.3333, 0.4982], ["Si", 0.5, 0.6667, 0.4982], ["Si", 0.5, 0.1667, 0.4982], ["Si", 0.6667, 0.5, 0.4982], ["Si", 0.8333, 0.8333, 0.4982], ["Si", 0.6667, 1.0, 0.4982], ["Si", 0.8333, 0.3333, 0.4982], ["Si", 0.0, 0.6667, 0.4982], ["Si", 0.0, 0.1667, 0.4982], ["C", 0.1667, 0.6667, 0.4841], ["C", 0.3333, 0.0, 0.4841], ["C", 0.1667, 0.1667, 0.4841], ["C", 0.3333, 0.5, 0.4841], ["C", 0.5, 0.8333, 0.4841], ["C", 0.5, 0.3333, 0.4841], ["C", 0.6667, 0.6667, 0.4841], ["C", 0.8333, 0.0, 0.4841], ["C", 0.6667, 0.1667, 0.4841], ["C", 0.8333, 0.5, 0.4841], ["C", 0.0, 0.8333, 0.4841], ["C", 0.0, 0.3333, 0.4841], ["Si", 0.1667, 0.6667, 0.4421], ["Si", 0.3333, 0.0, 0.4421], ["Si", 0.1667, 0.1667, 0.4421], ["Si", 0.3333, 0.5, 0.4421], ["Si", 0.5, 0.8333, 0.4421], ["Si", 0.5, 0.3333, 0.4421], ["Si", 0.6667, 0.6667, 0.4421], ["Si", 0.8333, 0.0, 0.4421], ["Si", 0.6667, 0.1667, 0.4421], ["Si", 0.8333, 0.5, 0.4421], ["Si", 0.0, 0.8333, 0.4421], ["Si", 0.0, 0.3333, 0.4421], ["C", 1.0, 0.5, 0.4282], ["C", 0.1667, 0.8333, 0.4282], ["C", 0.0, 0.0, 0.4282], ["C", 0.1667, 0.3333, 0.4282], ["C", 0.3333, 0.6667, 0.4282], ["C", 0.3333, 0.1667, 0.4282], ["C", 0.5, 0.5, 0.4282], ["C", 0.6667, 0.8333, 0.4282], ["C", 0.5, 1.0, 0.4282], ["C", 0.6667, 0.3333, 0.4282], ["C", 0.8333, 0.6667, 0.4282], ["C", 0.8333, 0.1667, 0.4282], ["Si", 1.0, 0.5, 0.386], ["Si", 0.1667, 0.8333, 0.386], ["Si", 0.0, 0.0, 0.386], ["Si", 0.1667, 0.3333, 0.386], ["Si", 0.3333, 0.6667, 0.386], ["Si", 0.3333, 0.1667, 0.386], ["Si", 0.5, 0.5, 0.386], ["Si", 0.6667, 0.8333, 0.386], ["Si", 0.5, 1.0, 0.386], ["Si", 0.6667, 0.3333, 0.386], ["Si", 0.8333, 0.6667, 0.386], ["Si", 0.8333, 0.1667, 0.386], ["C", 0.1667, 0.6667, 0.372], ["C", 0.3333, 0.0, 0.372], ["C", 0.1667, 0.1667, 0.372], ["C", 0.3333, 0.5, 0.372], ["C", 0.5, 0.8333, 0.372], ["C", 0.5, 0.3333, 0.372], ["C", 0.6667, 0.6667, 0.372], ["C", 0.8333, 0.0, 0.372], ["C", 0.6667, 0.1667, 0.372], ["C", 0.8333, 0.5, 0.372], ["C", 0.0, 0.8333, 0.372], ["C", 0.0, 0.3333, 0.372], ["H", 0.1667, 0.6667, 0.3482], ["H", 0.3333, 0.0, 0.3482], ["H", 0.1667, 0.1667, 0.3482], ["H", 0.3333, 0.5, 0.3482], ["H", 0.5, 0.8333, 0.3482], ["H", 0.5, 0.3333, 0.3482], ["H", 0.6667, 0.6667, 0.3482], ["H", 0.8333, 0.0, 0.3482], ["H", 0.6667, 0.1667, 0.3482], ["H", 0.8333, 0.5, 0.3482], ["H", 0.0, 0.8333, 0.3482], ["H", 0.0, 0.3333, 0.3482], ["Si", 0.0032, 0.504, 0.9991], ["Si", 0.168, 0.831, 0.0014], ["Si", 0.0003, 0.9936, 0.0], ["Si", 0.1703, 0.3378, 0.0001], ["Si", 0.3336, 0.6706, 0.9998], ["Si", 0.3363, 0.1659, 0.0006], ["Si", 0.4982, 0.4985, 1.0], ["Si", 0.6663, 0.8343, 0.9991], ["Si", 0.5026, 0.0016, 0.9995], ["Si", 0.6665, 0.3323, 0.001], ["Si", 0.8308, 0.6664, 0.0003], ["Si", 0.8379, 0.1673, 0.9974], ["C", 0.1674, 0.6662, 0.0147], ["C", 0.335, 0.9996, 0.014], ["C", 0.1671, 0.1651, 0.0129], ["C", 0.3347, 0.5031, 0.0142], ["C", 0.5012, 0.8355, 0.0136], ["C", 0.5002, 0.3325, 0.0143], ["C", 0.6658, 0.6667, 0.0138], ["C", 0.836, 0.0003, 0.0124], ["C", 0.6707, 0.1665, 0.0134], ["C", 0.8332, 0.5002, 0.0133], ["C", 0.9996, 0.8302, 0.0147], ["C", 0.0008, 0.3342, 0.0128], ["Si", 0.1668, 0.6663, 0.0562], ["Si", 0.334, 0.0001, 0.056], ["Si", 0.1667, 0.1665, 0.0557], ["Si", 0.3336, 0.5014, 0.0559], ["Si", 0.5001, 0.834, 0.0557], ["Si", 0.5, 0.3334, 0.0561], ["Si", 0.6664, 0.6669, 0.0558], ["Si", 0.8339, 0.0008, 0.0553], ["Si", 0.6679, 0.1665, 0.0556], ["Si", 0.8335, 0.5004, 0.0558], ["Si", 0.9995, 0.8327, 0.0563], ["Si", 0.9998, 0.3337, 0.0553], ["C", 0.1667, 0.5, 0.07], ["C", 0.3333, 0.8333, 0.07], ["C", 0.1667, 1.0, 0.07], ["C", 0.3333, 0.3333, 0.07], ["C", 0.5, 0.6667, 0.07], ["C", 0.5, 0.1667, 0.07], ["C", 0.6667, 0.5, 0.07], ["C", 0.8333, 0.8333, 0.07], ["C", 0.6667, 1.0, 0.07], ["C", 0.8333, 0.3333, 0.07], ["C", 0.0, 0.6667, 0.07], ["C", 0.0, 0.1667, 0.07], ["Si", 0.1667, 0.5, 0.1122], ["Si", 0.3333, 0.8333, 0.1122], ["Si", 0.1667, 1.0, 0.1122], ["Si", 0.3333, 0.3333, 0.1122], ["Si", 0.5, 0.6667, 0.1122], ["Si", 0.5, 0.1667, 0.1122], ["Si", 0.6667, 0.5, 0.1122], ["Si", 0.8333, 0.8333, 0.1122], ["Si", 0.6667, 1.0, 0.1122], ["Si", 0.8333, 0.3333, 0.1122], ["Si", 0.0, 0.6667, 0.1122], ["Si", 0.0, 0.1667, 0.1122], ["C", 0.1667, 0.6667, 0.1262], ["C", 0.3333, 0.0, 0.1262], ["C", 0.1667, 0.1667, 0.1262], ["C", 0.3333, 0.5, 0.1262], ["C", 0.5, 0.8333, 0.1262], ["C", 0.5, 0.3333, 0.1262], ["C", 0.6667, 0.6667, 0.1262], ["C", 0.8333, 0.0, 0.1262], ["C", 0.6667, 0.1667, 0.1262], ["C", 0.8333, 0.5, 0.1262], ["C", 0.0, 0.8333, 0.1262], ["C", 0.0, 0.3333, 0.1262], ["Si", 0.1667, 0.6667, 0.1682], ["Si", 0.3333, 0.0, 0.1682], ["Si", 0.1667, 0.1667, 0.1682], ["Si", 0.3333, 0.5, 0.1682], ["Si", 0.5, 0.8333, 0.1682], ["Si", 0.5, 0.3333, 0.1682], ["Si", 0.6667, 0.6667, 0.1682], ["Si", 0.8333, 0.0, 0.1682], ["Si", 0.6667, 0.1667, 0.1682], ["Si", 0.8333, 0.5, 0.1682], ["Si", 0.0, 0.8333, 0.1682], ["Si", 0.0, 0.3333, 0.1682], ["C", 1.0, 0.5, 0.1821], ["C", 0.1667, 0.8333, 0.1821], ["C", 0.0, 0.0, 0.1821], ["C", 0.1667, 0.3333, 0.1821], ["C", 0.3333, 0.6667, 0.1821], ["C", 0.3333, 0.1667, 0.1821], ["C", 0.5, 0.5, 0.1821], ["C", 0.6667, 0.8333, 0.1821], ["C", 0.5, 1.0, 0.1821], ["C", 0.6667, 0.3333, 0.1821], ["C", 0.8333, 0.6667, 0.1821], ["C", 0.8333, 0.1667, 0.1821], ["Si", 1.0, 0.5, 0.2243], ["Si", 0.1667, 0.8333, 0.2243], ["Si", 0.0, 0.0, 0.2243], ["Si", 0.1667, 0.3333, 0.2243], ["Si", 0.3333, 0.6667, 0.2243], ["Si", 0.3333, 0.1667, 0.2243], ["Si", 0.5, 0.5, 0.2243], ["Si", 0.6667, 0.8333, 0.2243], ["Si", 0.5, 1.0, 0.2243], ["Si", 0.6667, 0.3333, 0.2243], ["Si", 0.8333, 0.6667, 0.2243], ["Si", 0.8333, 0.1667, 0.2243], ["C", 0.1667, 0.6667, 0.2384], ["C", 0.3333, 0.0, 0.2384], ["C", 0.1667, 0.1667, 0.2384], ["C", 0.3333, 0.5, 0.2384], ["C", 0.5, 0.8333, 0.2384], ["C", 0.5, 0.3333, 0.2384], ["C", 0.6667, 0.6667, 0.2384], ["C", 0.8333, 0.0, 0.2384], ["C", 0.6667, 0.1667, 0.2384], ["C", 0.8333, 0.5, 0.2384], ["C", 0.0, 0.8333, 0.2384], ["C", 0.0, 0.3333, 0.2384], ["H", 0.1667, 0.6667, 0.2622], ["H", 0.3333, 0.0, 0.2622], ["H", 0.1667, 0.1667, 0.2622], ["H", 0.3333, 0.5, 0.2622], ["H", 0.5, 0.8333, 0.2622], ["H", 0.5, 0.3333, 0.2622], ["H", 0.6667, 0.6667, 0.2622], ["H", 0.8333, 0.0, 0.2622], ["H", 0.6667, 0.1667, 0.2622], ["H", 0.8333, 0.5, 0.2622], ["H", 0.0, 0.8333, 0.2622], ["H", 0.0, 0.3333, 0.2622], ["Mg", 0.8495, 0.0074, 0.86], ["O", 0.5794, 0.6634, 0.752], ["O", 0.825, 0.0194, 0.7529], ["Mg", 0.3679, 0.5851, 0.8851], ["O", 0.725, 0.725, 0.8075], ["O", 0.6368, 0.1396, 0.7539], ["O", 0.7441, 0.5357, 0.7673], ["O", 0.5098, 0.0104, 0.6476], ["O", 0.6449, 0.5375, 0.8606], ["Mg", 0.1601, 0.8264, 0.7215], ["O", 0.4995, 0.6526, 0.9172], ["O", 0.0213, 0.6445, 0.7554], ["Mg", 0.1612, 0.6568, 0.6742], ["Mg", 0.6435, 0.8417, 0.7268], ["Mg", 0.8463, 0.9206, 0.7903], ["Mg", 0.0977, 0.5153, 0.7667], ["O", 0.8938, 0.8463, 0.857], ["O", 0.8291, 0.668, 0.6472], ["O", 0.1978, 0.2154, 0.8032], ["Al", 0.2024, 0.6527, 0.8321], ["Al", 0.9268, 0.6843, 0.7832], ["Mg", 0.3275, 0.9935, 0.6699], ["Mg", 0.3304, 0.502, 0.6712], ["O", 0.8975, 0.6152, 0.82], ["O", 0.8451, 0.1769, 0.9601], ["O", 0.6577, 0.3192, 0.9641], ["Mg", 0.8243, 0.0027, 0.6707], ["O", 0.5245, 0.0259, 0.8515], ["O", 0.1627, 0.8268, 0.6466], ["O", 0.8327, 0.6819, 0.9629], ["O", 0.3683, 0.6943, 0.8507], ["O", 0.6732, 0.2642, 0.8073], ["O", 0.9969, 0.4869, 0.6472], ["Al", 0.1588, 0.2141, 0.8811], ["O", 0.9968, 0.177, 0.6958], ["O", 0.1519, 0.3259, 0.6471], ["O", 0.666, 0.8346, 0.6473], ["Mg", 0.1601, 0.6704, 0.9343], ["O", 0.2479, 0.4534, 0.7576], ["Mg", 0.6623, 0.6644, 0.6709], ["Mg", 0.6123, 0.0835, 0.8923], ["O", 0.0623, 0.1765, 0.9151], ["O", 0.992, 0.9969, 0.6468], ["O", 0.5044, 0.0147, 0.9625], ["O", 0.2025, 0.8005, 0.852], ["O", 0.9959, 0.8714, 0.7795], ["Mg", 0.0269, 0.2552, 0.8161], ["Al", 0.4921, 0.0004, 0.7257], ["O", 0.7542, 0.013, 0.8986], ["Mg", 0.0353, 0.4012, 0.8801], ["Al", 0.6605, 0.1675, 0.6766], ["O", 0.1342, 0.1441, 0.7427], ["Al", 0.5009, 0.1686, 0.9468], ["O", 0.9391, 0.3289, 0.7822], ["Mg", 0.5093, 0.8316, 0.9359], ["O", 0.0241, 0.2176, 0.859], ["O", 0.8251, 0.3232, 0.6913], ["Mg", 0.8306, 0.4968, 0.6697], ["Mg", 0.32, 0.1581, 0.7218], ["O", 0.3365, 0.3357, 0.6974], ["O", 0.6366, 0.0008, 0.6975], ["O", 0.3323, 0.379, 0.8773], ["Mg", 0.4044, 0.6612, 0.7685], ["Mg", 0.4857, 0.8242, 0.6731], ["O", 0.4939, 0.4973, 0.964], ["O", 0.0569, 0.4722, 0.8374], ["Al", 0.3816, 0.8584, 0.8661], ["O", 0.0144, 0.9778, 0.9629], ["Mg", 0.0724, 0.8579, 0.8748], ["Al", 0.9587, 0.0426, 0.7252], ["Mg", 0.5021, 0.3325, 0.6719], ["Al", 0.0048, 0.8137, 0.9476], ["Mg", 0.647, 0.6634, 0.9432], ["O", 0.351, 0.0436, 0.8049], ["O", 0.3303, 0.8431, 0.6975], ["O", 0.167, 0.9992, 0.6947], ["O", 0.182, 0.0692, 0.8724], ["O", 0.498, 0.1502, 0.6979], ["O", 0.0026, 0.5142, 0.9629], ["Mg", 0.8688, 0.4173, 0.8162], ["Mg", 0.8462, 0.5681, 0.7261], ["O", 0.8318, 0.1713, 0.6478], ["O", 0.3338, 0.1673, 0.6469], ["O", 0.5062, 0.6655, 0.6953], ["O", 0.312, 0.9893, 0.7461], ["O", 0.4369, 0.3205, 0.7546], ["Mg", 0.3552, 0.8939, 0.7796], ["Mg", 0.4584, 0.4425, 0.8396], ["O", 0.3273, 0.6643, 0.6472], ["O", 0.6613, 0.8341, 0.9631], ["O", 0.4762, 0.855, 0.751], ["O", 0.1903, 0.5337, 0.9077], ["Al", 0.6226, 0.5921, 0.7817], ["O", 0.1562, 0.8206, 0.9652], ["Mg", 0.1689, 0.3342, 0.7207], ["O", 0.6726, 0.5064, 0.6981], ["Al", 0.8853, 0.1506, 0.9211], ["O", 0.1849, 0.3404, 0.9642], ["O", 0.3443, 0.1645, 0.9629], ["O", 0.5443, 0.215, 0.9099], ["Al", 0.516, 0.1473, 0.8265], ["O", 0.2516, 0.682, 0.7934], ["O", 0.8639, 0.2949, 0.9055], ["Al", 0.9858, 0.3323, 0.6743], ["Mg", 0.2604, 0.1173, 0.8335], ["Mg", 0.8374, 0.3621, 0.9431], ["O", 0.4975, 0.4947, 0.6469], ["Mg", 0.5221, 0.3465, 0.8835], ["Al", 0.7856, 0.1455, 0.7752], ["Mg", 0.1676, 0.1656, 0.9483], ["O", 0.8452, 0.8818, 0.7034], ["O", 0.9957, 0.6726, 0.6956], ["O", 0.0365, 0.7633, 0.9135], ["Al", 0.3134, 0.3491, 0.7769], ["Mg", 0.6066, 0.2972, 0.7677], ["Mg", 0.3256, 0.514, 0.9419], ["Mg", 0.5093, 0.5063, 0.721], ["Al", 0.7877, 0.6774, 0.8406], ["O", 0.4272, 0.8884, 0.9034], ["Mg", 0.998, 0.837, 0.6722], ["Mg", 0.1624, 0.1608, 0.6695], ["O", 0.4498, 0.4937, 0.7992], ["Mg", 0.1885, 0.0408, 0.7742], ["O", 0.6583, 0.3187, 0.6477], ["O", 0.8284, 0.0734, 0.8105], ["O", 0.3299, 0.68, 0.9632], ["O", 0.1447, 0.4713, 0.6944], ["O", 0.4599, 0.2583, 0.8439]]}, "definitions": "The barrier for holes is the channel's valence edge less the insulator's, and that for electrons is the insulator's conduction edge less the channel's. By our own rule, the glass's valence edge passes over one filled level for every 20 anions, which in oxides usually puts it 0.2 to 0.7 eV under the highest, and with nitrogen can put it further. Its conduction edge passes over up to as many empty levels that are spread over fewer than ten atoms.", "run_times": ["r²SCAN and HSE06 on the channel's crystal (8 atoms): 8 s on 16 vCPUs (Intel Xeon).", "melt, quench and vibrations of the glass with PET-MAD, 6 runs (129 atoms): 3,215 to 3,412 s each on 4 vCPUs (AMD EPYC).", "r²SCAN relaxation of the glass in the DFT code, 6 runs (129 atoms): 93 to 545 s each on 16 vCPUs (AMD EPYC, Intel Xeon).", "levels of the glass in the DFT code, once with HSE06 and twice with dielectric-dependent PBE0, 6 runs (129 atoms): 276 to 616 s each on 16 vCPUs (AMD EPYC, Intel Xeon).", "melt and quench of the insulator on the channel with PET-MAD, 10 runs (296 atoms): 680 to 1,750 s each on 16 vCPUs (AMD EPYC, Intel Xeon).", "r²SCAN relaxation of the stack in the DFT code, 10 runs (392 atoms): 143 to 506 s each on 16 vCPUs (AMD EPYC, Intel Xeon)."]}